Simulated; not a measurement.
{"formula": "Ca2NiIn8", "space_group": "P4/mmm", "property": "electric field gradients and quadrupole couplings", "method": {"name": "r²SCAN", "program": "our DFT code", "known_error": "In our tests on 74 crystals, 83 quadrupole couplings of various elements lay typically 10% from the measured ones, and within 25% four times in five, though small ones can be far off."}, "notes": ["The gradients are for atoms at rest. Vzz is the tensor's principal value of largest size. A coupling is the size of eQVzz/h, for the isotope's tabulated quadrupole moment Q (Stone, IAEA, INDC(NDS)-0833, 2021). A site's number counts its element's sites in the structure's order.", "Spin–orbit coupling is left out, which can move the gradients at and beside In. In our tests it moved some heavy elements' by next to nothing, and Bi's in Bi₂Se₃ by over half.", "The gradient at Ni is less sure than the known error says. In our repeats of gradients over 0.3 × 10²¹ V/m² that passed our other checks, our DFT code's and VASP's sizes differed by over a quarter at 17 of 48 sites of Ni and 12 of 44 of Ir, against 4% of all others."], "caution": "Some of these results are doubtful; see the notes after them.", "structure": {"cell": {"a": 4.63, "c": 12.167}, "sites": [["Ca", "2g", 0, 0, 0.3061], ["Ni", "1a", 0, 0, 0], ["In", "2e", 0, 0.5, 0.5], ["In", "2h", 0.5, 0.5, 0.3027], ["In", "4i", 0, 0.5, 0.1195]], "relaxed_in": "r²SCAN", "starting_structure": "a calculated one from the Alexandria database"}, "values": {"sites": {"Ca": {"Vzz_1e21_V_per_m2": 0.37, "asymmetry": 0.0, "isotope": "43Ca", "quadrupole_coupling_size_MHz": 0.36, "highest_NQR_line_MHz": 0.077}, "Ni": {"Vzz_1e21_V_per_m2": -1.09, "asymmetry": 0.0, "isotope": "61Ni", "quadrupole_coupling_size_MHz": 4.27, "highest_NQR_line_MHz": 2.13}, "In1": {"Vzz_1e21_V_per_m2": 6.81, "asymmetry": 0.37, "Vzz_axis": "at right angles to c", "isotope": "115In", "quadrupole_coupling_size_MHz": 127, "highest_NQR_line_MHz": 20.9}, "In2": {"Vzz_1e21_V_per_m2": 6.87, "asymmetry": 0.0, "Vzz_axis": "along c", "isotope": "115In", "quadrupole_coupling_size_MHz": 128, "highest_NQR_line_MHz": 21.4}, "In3": {"Vzz_1e21_V_per_m2": 14.8, "asymmetry": 0.33, "Vzz_axis": "at right angles to c", "isotope": "115In", "quadrupole_coupling_size_MHz": 277, "highest_NQR_line_MHz": 45.8}}}, "ground_state": {"method": "r²SCAN", "program": "our DFT code", "energy_above_hull_meV_per_atom": 24, "magnetic_order": "none"}, "notes_on_the_results": {"notes": ["At In1, a coarser mesh of k-points changes the gradient by 7%.", "By Löwdin's projections, In1's p orbital along the axis of Vzz holds 0.57 electrons, and the two across it 0.70 each on average; In2's p orbital along the axis of Vzz holds 0.61 electrons, and the two across it 0.73 each on average; In3's p orbital along the axis of Vzz holds 0.54 electrons, and the two across it 0.76 each on average. These counts move charge from anions to cations, so they compare only between sites with like neighbours, and to about 0.03 electron. In our tests such counts followed large changes of a gradient, but not always those of about 10%.", "At Ca and Ni, a coarser mesh of k-points may change the gradient by up to a quarter, or by 0.04 × 10²¹ V/m² where it is small."]}, "run_times": {"this_property": ["Our DFT code, r²SCAN single point with electric field gradients (11 atoms, 726 k-points): 14 s on 16 vCPUs (AMD EPYC).", "Our DFT code, r²SCAN single point with electric field gradients (11 atoms, 324 k-points): 20 s on 4 vCPUs (AMD EPYC).", "Our DFT code, r²SCAN single point (11 atoms, 324 k-points): 17 s on 4 vCPUs (AMD EPYC).", "Together these used 6.2 vCPU-minutes."]}}